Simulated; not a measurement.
{"formula": "YMgPd6", "space_group": "P4/mmm", "property": "plasma frequency and Fermi velocity", "method": {"name": "r²SCAN", "program": "The DFT code and BoltzTraP2 26.3.1", "known_error": "In our tests on 28 metals, its plasma frequencies missed the measured ones by 13% in the median and were mostly too high, most of all in the magnets Fe and FeSn, at 1.7 and 2.6 times the measured."}, "notes": ["BoltzTraP2 interpolated the bands from 13950 irreducible k-points. The sums over the Fermi surface are at 300 K, without spin–orbit coupling. The plasma frequency is Drude's, unscreened. All electrons are taken to have one mean free path λ, which isn't calculated. Correlations that make electrons heavier are left out."], "structure": {"cell": {"a": 4.044, "c": 7.936}, "sites": [["Y", "1a", 0, 0, 0], ["Mg", "1b", 0, 0, 0.5], ["Pd", "1c", 0.5, 0.5, 0], ["Pd", "1d", 0.5, 0.5, 0.5], ["Pd", "4i", 0, 0.5, 0.2615]], "relaxed_in": "r²SCAN", "starting_structure": "a calculated one from the Alexandria database"}, "values": {"plasma_frequency_eV": 4.42, "rms_fermi_velocity_1e5_m_per_s": 3.72, "resistivity_times_mean_free_path_1e-16_ohm_m2": 11.5, "lowest_plasma_frequency_eV": 4.18, "highest_plasma_frequency_eV": 4.53, "resistivity_times_mean_free_path_along_best_axis_1e-16_ohm_m2": 11.2, "resistivity_times_mean_free_path_along_worst_axis_1e-16_ohm_m2": 12.1}, "ground_state": {"method": "r²SCAN", "program": "dft", "energy_above_hull_meV_per_atom": 16, "magnetic_order": "none"}, "notes_on_the_results": {"notes": ["The plasma frequency is 4.53 eV in the ab plane and 4.18 along c, with a root mean square of 4.42. On their own k-mesh, these sums have 0.87 states per eV and atom at the Fermi level.", "The resistivity times λ is 11.2 × 10⁻¹⁶ Ω m² in the ab plane and 12.1 along c, with a harmonic mean of 11.5."]}, "run_times": {"this_property": ["r²SCAN single point with band energies, 2 runs (8 atoms, 384 k-points): 17 s (bands at 65 k-points) and 18 s (bands at 160 k-points) on 4 vCPUs (AMD EPYC).", "r²SCAN single point with band energies, 29 runs (8 atoms, 384 k-points): from 9 s (bands at 369 k-points) to 22 s (bands at 1,162 k-points) on 16 vCPUs (AMD EPYC), summing to 8.1 min.", "BoltzTraP2, band interpolation and Boltzmann transport, 5 runs (8 atoms): from 8 s (7 bands, 369 irreducible k-points) to 45 s (7 bands, 2,465 irreducible k-points) on 4 vCPUs (Intel Xeon), summing to 87 s.", "BoltzTraP2, band interpolation and Boltzmann transport, 2 runs (8 atoms, 7 bands): 4.2 min (6,624 irreducible k-points) and 18 min (13,950 irreducible k-points) on 32 vCPUs.", "Together these used 14 vCPU-hours."]}}